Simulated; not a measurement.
{"formula": "NaCeSe2", "space_group": "R-3m", "property": "orbital make-up of the electronic states", "method": {"name": "r²SCAN+rVV10, with Löwdin's projections of the states", "program": "our DFT code", "known_error": "In our tests on 61 crystals, our DFT code and VASP agreed within 0.05 eV on a centre and 1 point on a share nine times in ten, but another choice of orbitals often changes a share by 10 to 60% of itself, and typically moves a centre by 0.1 eV, or by 0.3 for an early metal's d and 0.7 for a metal's p."}, "notes": ["Our DFT code projects the states on free atoms' orbitals, made orthogonal by Löwdin's method, and our own script averages over energy, so counts and shares are approximate.", "A shell's centre is the mean energy of the middle 80% of its filled states, over all its element's atoms, and its marks are the means around their 10% and 90% points. Its count includes its share of the bonds, so a formally empty shell has one too.", "Energies are from the valence-band top, and states are counted down to −12 eV, or −17 for Ce 5d and Se 4p. A shell may have gaps between its marks, so its centre is a mean and needn't be a level. Weight in a distant band can pull a mark far out, and the centre too.", "The shares of the highest filled and the lowest empty state are means over any states that are degenerate with them. Those within 0.3 eV can differ, since a flatter band nearby can outweigh that state.", "The rest of the states lies in shells that aren't named, such as most elements' outer s, or in no orbital, as between the atoms. Most metals' empty p shells aren't projected on, so their neighbours' counts and shares take in part of that weight.", "The d shell of Ce is wide enough to take in part of the neighbours' states, so its weight in the filled states can be too high.", "These states are calculated without spin–orbit coupling, which would split Ce 4f and Se 4p.", "The remaining notes are on the crystal's structure and ground state.", "r²SCAN leaves the 4f electron of trivalent Ce at the Fermi level, which can make an insulator a metal. A partly filled 4f shell has several states in r²SCAN, and a calculation can end in one that is up to 0.1 eV per atom above the lowest.", "r²SCAN+rVV10 can choose the wrong magnetic order, or give one to a crystal that really has none."], "caution": "The crystal's structure or ground state is in some doubt; see the notes after the results.", "values": {"filled_shells": {"Ce 5d": {"electrons_per_atom": 1.7, "centre_eV": null, "lower_mark_eV": null, "upper_mark_eV": -2.3}, "Ce 4f": {"electrons_per_atom": 1.2, "centre_eV": -0.27, "lower_mark_eV": -2.1, "upper_mark_eV": 0.0}, "Se 4p": {"electrons_per_atom": 4.8, "centre_eV": -2.76, "lower_mark_eV": -3.8, "upper_mark_eV": -1.9}}, "shares_within_0.3_eV_of_the_valence_band_top_percent": {"Ce 4f": 99}, "shares_within_0.3_eV_of_the_conduction_band_bottom_percent": {"Ce 4f": 89, "Ce 5d": 8, "Se 4p": 2, "the rest": 2}, "shares_of_the_highest_filled_state_percent": {"Ce 4f": 100}, "shares_of_the_lowest_empty_state_percent": {"Ce 5d": 83, "Se 4p": 8, "the rest": 9}, "other_spins_edge_below_the_valence_band_top_eV": 1.55, "other_spins_edge_above_the_conduction_band_bottom_eV": 0.19, "top_and_bottom_have_opposite_spins": false}, "structure": {"cell": {"a": 4.301, "c": 20.525}, "sites": [["Na", "3a", 0, 0, 0], ["Ce", "3b", 0, 0, 0.5], ["Se", "6c", 0, 0, 0.2467]], "relaxed_in": "r²SCAN+rVV10", "starting_structure": "a calculated one from the Materials Project"}, "ground_state": {"method": "r²SCAN+rVV10", "program": "our DFT code", "energy_above_hull_meV_per_atom": 0, "magnetic_order": "ferromagnetic", "kind_of_order_is_decided_in_this_method": false}, "notes_on_the_results": {"notes": ["Part of Ce 5d lies far down, among the s bands, which pull its lower mark down to −11.4 eV, and can pull its centre too, which comes out at −3.81 eV, so neither is given as a value.", "The remaining notes are on the crystal's structure and ground state.", "The magnetic order is undecided, since the lowest states are too close to rank with confidence.", "The gap depends on the order: in r²SCAN+rVV10 and on the same k-points, another state, with opposed spins and no net moment, has a gap that is 0.09 eV wider.", "Beside the open 4f shell of trivalent Ce, the gap in r²SCAN+rVV10 usually opens at the 4f levels, and one of this size was typically a third of HSE06's in our tests."]}, "run_times": {"this_property": ["Our DFT code, r²SCAN+rVV10 single point with density of states (4 atoms, 8×8×8 k-mesh, 15×15×15 k-mesh for the density of states, spin-polarised): 25 s on 16 vCPUs (AMD EPYC)."]}}